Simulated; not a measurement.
{"defect": "a vacancy of O", "passivant": "F", "place": "2.6 Å into the amorphous In₃GaZn₂O₈ from interface 1, amorphous In₃GaZn₂O₈ under amorphous Al₂O₃", "stack": "amorphous Al₂O₃ on amorphous In₃GaZn₂O₈", "series": ["the passivants of one O vacancy (at O74, a vacancy of O) in a stack of amorphous Al₂O₃ on amorphous In₃GaZn₂O₈, by the passivant", "F at the O vacancy of amorphous In₃GaZn₂O₈ in a stack of amorphous Al₂O₃ on amorphous In₃GaZn₂O₈, by its depth at interface 1, amorphous In₃GaZn₂O₈ under amorphous Al₂O₃", "F, at the vacancy that O74 leaves in a stack of amorphous Al₂O₃ on amorphous InGa₃Zn₂O₈, and in stacks made from the same glass, by the channel's share of In among In and Ga"], "model": "The clean cell has 270 atoms and is 11.0 × 11.0 Å in the plane. It repeats 15 Å of amorphous In₃GaZn₂O₈ and 12 Å of amorphous Al₂O₃, with no vacuum. The periodic stack has 15 Å of amorphous In₃GaZn₂O₈ and 12 Å of amorphous Al₂O₃, with two abrupt interfaces and no hydrogen. Both glasses were melted and quenched together, with walls to keep their cations from mixing, on the learned potential NEP89, and then annealed on the learned potential PET-MAD, while a restraint kept the layers from polarising along the normal. This one was chosen from 8 that r²SCAN relaxed, by their energies, gaps, built-in fields and odd coordinations. It was quenched as InGaZnO₄, and In then replaced half of the Ga, evenly in depth and on the sites with more neighbours. r²SCAN aged it by keeping whichever of 882 local disturbances lowered it, and relaxed its atoms and its period at a fixed area. The glass rearranged on that replacement, with atoms moving by up to 2.1 Å, so a site may have other neighbours than in the InGaZnO₄ stack. It is one model of many possible local structures.", "method": "Plane-wave PAW DFT in our DFT code, with waves that fade out about a cutoff of 510 eV and end at 561, the one k-point (¼, ¼, ¼) and 0.01 eV of Gaussian smearing. The meta-GGA r²SCAN and the screened hybrid HSE06 each relaxed all the atoms, at a fixed lattice. The learned potential PET-MAD, which knows no charge, relaxed 54 starts of the bare defect and 44 with the passivant, and proposed their forms. Rough neutral single points, and then the relaxed states' orbitals, suggested which charges could be stable with the Fermi level between about -0.1 and 2.5 eV on HSE06's scale below. No charge past ±4 was tried, nor past ±2 in a cell that differs from the clean one only by an O atom or an added H. r²SCAN relaxed the likeliest forms, and any that were built by rule, with the charge +2, +1 or 0 when bare and +1 or 0 with the passivant. In each charge that the bare defect or the passivated one held, it also relaxed any new form among the lowest two that another learned potential found from those forms and 32 or more distortions. For the bare and the passivated defect that search had two rounds, whose starts and forms are counted together, repeats included. The second had more and other distortions, and handed up to twice as many forms to r²SCAN. HSE06 relaxed the lowest of them, and further starts. Each charge's lowest state was then solved again with a free spin and a search for lower electronic states. A charge counts only if it stays at the defect, and its periodic images are removed by this study's own solution of Komsa and Pasquarello's model for layered dielectrics. The single points are only of the charges that HSE06 holds. So small a cell can't show a shallow level. A layer's band edges are calculated apart, in the same functional on a k-mesh, and lined up by the potential at its inner atoms. They are the bulk material's, and lack a thin layer's confinement, though a monolayer's are those of the lone sheet. A crystal's have r²SCAN's shift from spin–orbit coupling, which nothing else has, and a glass's lie in the tails of its bands. No energy has vibrations or temperature.", "known_errors": "Against 10 measured activation energies of H₂'s reaction with dangling bonds and of the H's loss, with zero-point terms, HSE06 was 0.35 eV off on average (16% of their size). That missed our marks, but beat predicting no change between like cases. The others' mean misses were: HISS 0.36 eV (17%), r²SCAN 0.39 eV (18%). At the Si and Ge of a channel, its barriers counted from H₂ in the gas were on average 0.33 eV too low (21%), and its energies to free an H atom 0.48 eV too high (18%). Some of the measured barriers count from H₂ dissolved in the oxide, which could move that first error by 0.1 eV (6%) either way. Those are all in Si, SiGe, SiC or SiO₂, and no other material's, passivant's or step's energy was checked. r²SCAN's anharmonic X–H stretches were on average 2.6% from 12 measured ones, some of them on free surfaces. That failed our check, as it did no better between like cases than predicting no change. Against 10 measured levels of dangling bonds at Si and SiC under SiO₂, HSE06 was 0.58 eV off on average (28% of the gap). That failed our check, as it did no better between like cases than predicting no change. On Si its +1/0 levels were on average 0.31 eV too low (28%), and its 0/−1 levels 0.13 eV too high (12%). On SiC those of a C adatom over a second-layer C, which may not be the measured centre, were 2.01 eV too high (62%). Against 46 measured levels of main-group defects in bulk crystals, placed in the middle of such stacks' channels, HSE06 gave a value for 43, and was 0.13 eV off on average (7% of the gap). That missed our marks, but beat predicting no change between like cases. Against 24 measured levels of transition metals placed likewise, HSE06 was 0.18 eV off on average (13% of the gap). That passed our check. Against 9 measured levels in insulators, which are less surely assigned, HSE06 gave a value for 7, and was 0.54 eV off on average (8% of the insulator's calculated gap), mostly too low. That missed our marks, but beat predicting no change between like cases. Against 36 measured valence offsets at insulators, HSE06 was 0.73 eV off on average (36% of their size), mostly too low. That missed our marks, but beat predicting no change between like cases. HSE06's isotropic hyperfine couplings were a median of 22% from 9 measured ones. That missed our marks, but beat predicting no change between like cases. A 4×4 k-mesh moved r²SCAN's formation energies of seven defects by up to 0.03 eV (about 1%) in a stack on Si that is 12 Å wide, and a Si vacancy's by 0.18 eV (about 5%) in one of 11 Å. The search for forms had one round unless the method says two, and it can miss a lower one, above all in a glass. After one round, a harder search put some charge over 0.1 eV lower in r²SCAN in 18 of 70 random defects, by 0.55 eV on average (19% of those formation energies) and up to 1.3. After two, a third round did so in 8 of 50 others, by 0.47 eV on average (23% of those formation energies) and up to 1.0. A state with fewer than two unpaired electrons had our DFT code's light search for lower electronic states, and its standard one lowered none of 180 such states. In 139 defects, VASP's r²SCAN levels on the same structures differed by 0.02 eV on average (0.8% of the first layer's HSE06 gap). In 73 cases drawn at random, a wider search from another seed found a passivated form over 0.1 eV lower in r²SCAN for 21, by up to 3.44 eV (74% of its binding energy). In 69 cases, VASP's r²SCAN binding energy on the same structures differed by 0.03 eV on average (0.5%).", "notes": ["The lone interstitial: In HSE06's charge −1 it brings the new bonds In30–F271, Zn54–F271 and O134–Al171.", "Where a charge has rebonded, that goes into its binding and reaction energies too.", "In HSE06 the valence band of amorphous Al₂O₃ reaches into the gap of amorphous In₃GaZn₂O₈, to 0.16 eV, so a level or a Fermi level under that lies in that band.", "Bare: In HSE06's charge +2 every held start rebonded, so that the defect left the site at which it was made, or spread into the glass. A level to a charge that stayed includes that rearrangement, which needn't be undone when the carrier returns.", "Bare: No vacancy was annealed. An ionic glass can close up around an ionised one, so charge +2 may reach lower forms, which would raise its levels. In two bulk cells of amorphous IGZO, anneals gained 0.5 to 0.9 eV, though much of that may have been the glass's own ageing.", "Bare: A level within about 1 eV of an edge of amorphous In₃GaZn₂O₈ may be that of a carrier which the glass traps by itself, beside the defect.", "With the passivant: Other charges were tried only in r²SCAN, which gave none that HSE06 took up. This cell can't show a shallow level."], "conventions": "Edges, levels and orbitals count from each functional's own valence edge of amorphous In₃GaZn₂O₈, where that layer comes nearest to the bare defect, though a lone interstitial inside that layer counts from the edge at its own place. A built-in field makes that edge vary with depth, which moves any energy that changes the charge. A binding energy is what it takes to remove the passivant, and a reaction energy is negative where passivation gives energy off. An energy at an edge or at mid-gap has the Fermi level there in amorphous In₃GaZn₂O₈, and each defect in its lowest held charge. Atoms keep their numbers in the clean stack, added ones follow those, and z runs across the layers. Each near atom is at its periodic image nearest the defect, so a bond may cross the cell's edge. An IAO charge is an atom's charge in our DFT code's intrinsic atomic orbitals.", "band_edges_eV": {"HSE06": {"amorphous In₃GaZn₂O₈": {"valence": 0.0, "conduction": 2.26}, "amorphous Al₂O₃": {"valence": 0.16, "conduction": 5.59}}, "HISS": {"amorphous In₃GaZn₂O₈": {"valence": 0.0, "conduction": 3.19}, "amorphous Al₂O₃": {"valence": 0.07, "conduction": 6.57}}, "TASK": {"amorphous In₃GaZn₂O₈": {"valence": 0.0, "conduction": 2.07}, "amorphous Al₂O₃": {"valence": 0.04, "conduction": 6.16}}, "r²SCAN": {"amorphous In₃GaZn₂O₈": {"valence": 0.0, "conduction": 1.18}, "amorphous Al₂O₃": {"valence": 0.15, "conduction": 4.52}}}, "binding_energy_eV": {"against a free F atom": {"with both in charge +1": {"HSE06": 5.16, "HISS": 5.3, "r²SCAN": 5.49}, "at the valence edge": {"HSE06": 2.96, "HISS": 2.56, "r²SCAN": 4.23}, "at mid-gap": {"HSE06": 4.09, "HISS": 4.15, "r²SCAN": 4.82}, "at the conduction edge": {"HSE06": 4.91, "HISS": 4.73, "r²SCAN": 5.41}}, "against interstitial F, as found at one place 5.9 Å into the amorphous In₃GaZn₂O₈": {"at the valence edge, where HSE06 gives that the charge −1": {"HSE06": 1.56, "r²SCAN": 1.57}, "at mid-gap, where HSE06 gives that the charge −1": {"HSE06": 1.56, "r²SCAN": 1.57}, "at the conduction edge, where HSE06 gives that the charge −1": {"HSE06": 1.25, "r²SCAN": 1.57}}}, "reaction_energy_at_mid-gap_eV": {"exchanging atoms with F₂ molecules": {"HSE06": -3.31, "HISS": -3.51, "r²SCAN": -3.96}, "from HF, giving off 1/2 H₂": {"r²SCAN": -1.15}}, "effect on the gap of amorphous In₃GaZn₂O₈": {"bare, it has a deep level in the gap, with a charge that has rebonded; with the passivant, it has the charge +1 across the gap, as a fixed charge or an ionised donor": ["HSE06", "HISS"], "bare, it has the charge +2 across the gap, as a fixed charge or an ionised donor; with the passivant, it has the charge +1 across the gap, as a fixed charge or an ionised donor": ["r²SCAN"]}, "lowest_held_charges_as_the_Fermi_level_rises_through_that_gap": {"bare": {"HSE06": ["+2", "0"], "HISS": ["+2", "0"], "TASK": ["+2", "0"], "r²SCAN": ["+2"]}, "passivated": {"HSE06": ["+1"], "HISS": ["+1"], "r²SCAN": ["+1"]}}, "charge_transition_levels_eV": {"bare": {"+2/+1, which are never the lowest together in HSE06": {"HSE06": 2.2, "HISS": 2.74, "TASK": 1.32, "r²SCAN": 1.26}, "+2/0": {"HSE06": 2.11, "HISS": 2.68, "TASK": 1.3, "r²SCAN": 1.19}, "+1/0, which are never the lowest together in HSE06": {"HSE06": 2.02, "HISS": 2.62, "TASK": 1.27, "r²SCAN": 1.12}}, "passivated": "No deep level was found."}, "agreement_of_the_functionals": {"spread_of_the_binding_energy_at_mid-gap": "0.73 eV, or 18% of HSE06's binding energy", "all_give_the_reaction_with_the_elements_one_sign": true, "all_give_one_effect_on_the_gap": false}, "bare_at_mid-gap_in_HSE06": [{"charge": "+2", "net_spin_moment_mu_B": 0, "atoms": [{"atom": "In12", "bonds_angstrom": {"O268": 2.103, "O119": 2.113, "O83": 2.123, "O253": 2.123, "O259": 2.124}, "iao_charge": 1.29, "iao_charge_in_the_clean_stack": 1.26}, {"atom": "Zn44", "bonds_angstrom": {"O138": 1.914, "O193": 1.919, "O264": 1.994, "O104": 2.014}, "bond_angles_degrees": [88.1, 89.3, 94.6, 107.5, 139.7, 149.4], "iao_charge": 1.52, "iao_charge_in_the_clean_stack": 1.52}, {"atom": "In3", "bonds_angstrom": {"O268": 2.028, "O138": 2.042, "O103": 2.116, "O266": 2.17, "O132": 2.192}, "iao_charge": 1.18, "iao_charge_in_the_clean_stack": 1.16}, {"atom": "In10", "bonds_angstrom": {"O132": 2.037, "O245": 2.125, "O129": 2.137, "O81": 2.137, "O263": 2.184}, "iao_charge": 1.15, "iao_charge_in_the_clean_stack": 1.1}, {"atom": "O104", "bonds_angstrom": {"Zn44": 2.014, "In39": 2.037, "In38": 2.064}, "bond_angles_degrees": [103.9, 117.9, 132.7], "iao_charge": -0.98, "iao_charge_in_the_clean_stack": -0.91}, {"atom": "Ga18", "bonds_angstrom": {"O246": 1.792, "O78": 1.886, "O129": 1.895, "O85": 1.911}, "bond_angles_degrees": [91.1, 91.7, 93.5, 101.8, 104.7, 162.0], "iao_charge": 1.07, "iao_charge_in_the_clean_stack": 1.06}, {"atom": "O253", "bonds_angstrom": {"Ga8": 1.877, "Zn53": 1.915, "In12": 2.123}, "bond_angles_degrees": [97.6, 107.9, 122.9], "iao_charge": -0.93, "iao_charge_in_the_clean_stack": -0.9}, {"atom": "In24", "bonds_angstrom": {"O195": 1.986, "O91": 2.06, "O263": 2.082, "O248": 2.16}, "bond_angles_degrees": [96.4, 100.6, 103.4, 107.0, 115.8, 128.6], "iao_charge": 1.18, "iao_charge_in_the_clean_stack": 1.16}], "distances_across_the_defect_angstrom": {"Zn44–In3": 3.46, "In12–In3": 3.47, "Zn44–In10": 3.93, "In3–In10": 3.98, "In12–Zn44": 4.19, "In12–In10": 4.57}, "new_bonds_angstrom": {"In3–O132": 2.19, "In10–O245": 2.13, "In12–O253": 2.12, "Ga18–O129": 1.89, "In39–O104": 2.04, "Zn44–O104": 2.01, "Al170–O222": 2.23}, "broken_bonds_angstrom": {"In10–O104": 3.7, "Ga18–O253": 2.97, "In24–O132": 3.73, "In29–O104": 3.31, "In36–O245": 3.32, "Zn41–O132": 2.67, "O97–Al187": 2.47, "Al165–O222": 2.73}, "largest_move_of_a_host_atom_angstrom": {"within 5 Å": 1.46, "beyond": 0.44}, "included_correction_for_periodic_images_eV": 0.07}], "passivated_in_HSE06": [{"charge": "+1", "net_spin_moment_mu_B": 0, "atoms": [{"atom": "F271", "bonds_angstrom": {"In12": 2.112}, "iao_charge": -0.54}], "new_bonds_angstrom": {"In12–F271": 2.11}, "largest_move_of_a_host_atom_angstrom": {"within 5 Å": 0.25, "beyond": 0.1}, "included_correction_for_periodic_images_eV": 0.06, "near_atoms_angstrom": {"F271": [0.0, 0.0, 0.0], "In12": [-1.14, -0.1, 1.78], "In3": [0.95, -2.19, 0.36], "In10": [0.45, 0.61, -2.33], "Zn44": [2.22, 0.89, 0.76], "O81": [-1.65, 0.14, -2.17], "O268": [-0.14, -1.93, 2.02], "O138": [2.53, -0.94, 0.77], "Zn53": [-1.97, 1.95, -1.34], "O104": [2.48, 0.65, -1.73], "O253": [-1.4, 2.85, 0.31], "Zn41": [-1.25, -2.0, -2.19], "O129": [-0.23, 2.53, -2.05], "O132": [0.85, -1.48, -2.8], "O193": [1.83, 2.7, 0.7], "O103": [-0.32, -3.19, -0.95], "O119": [-2.96, -1.13, 1.76]}}], "charges_tried_and_not_held_with_the_passivant": {"r²SCAN": {"0": "an electron lay in the stack's own empty states, wholly or in part"}}, "run_times": ["r²SCAN relaxation in our DFT code, 60 runs (269 to 271 atoms): 64 to 851 s each on 16 vCPUs (AMD EPYC, Intel Xeon).", "search of the defect's forms with the learned potential PET-MAD, 6 runs (269 to 271 atoms): 117 to 607 s each on 16 vCPUs (AMD EPYC, Intel Xeon).", "r²SCAN single point with a search for lower states in our DFT code, 7 runs (269 to 271 atoms): 129 to 388 s each on 16 vCPUs (AMD EPYC).", "r²SCAN rough single points on the proposed forms in our DFT code, 14 runs (269 to 271 atoms): 60 to 177 s each on 16 vCPUs (AMD EPYC, Intel Xeon).", "relaxations with a learned potential, and not DFT, 10 runs (269 to 271 atoms): 8 to 19 s each on one shared H100.", "HSE06 relaxation in our DFT code, 6 runs (269 to 270 atoms): 20 to 38 s each on one H200.", "HSE06 single point with a search for lower states in our DFT code (270 atoms): 598 s on 32 vCPUs (AMD EPYC).", "HSE06 relaxation in our DFT code, 2 runs (269 atoms): 19 to 33 s each on one H100.", "HSE06 single point with a search for lower states in our DFT code, 5 runs (269 to 271 atoms): 38 to 47 s each on one H200.", "HISS single point with a search for lower states in our DFT code, 4 runs (269 to 270 atoms): 50 to 69 s each on one H200.", "HISS single point with a search for lower states in our DFT code (270 atoms): 909 s on 32 vCPUs (Intel Xeon).", "TASK single point with a search for lower states in our DFT code, 4 runs (269 to 270 atoms): 136 to 276 s each on 16 vCPUs (AMD EPYC, Intel Xeon).", "HSE06 relaxation in our DFT code (271 atoms): 594 s on 16 vCPUs (AMD EPYC)."]}